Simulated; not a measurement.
{"formula": "C18H16N2PtS2", "space_group": "Cc", "property": "refractive index and optical absorption", "method": {"name": "r²SCAN+rVV10 by independent particles, moved to HSE06's gap, without excitons, local fields, phonons or spin–orbit coupling", "program": "dft", "known_error": "In our tests on three crystals of molecules or rare-gas atoms the refractive index was 6 to 9% too high, partly because their relaxed cells are denser than the measured ones."}, "notes": ["If p, d or f levels of Pt form a band edge, spin–orbit coupling mixes them, which can brighten a weak or forbidden transition, though not one that parity forbids.", "The onsets rest on HSE06's gap, which is too narrow in such crystals, and leave out excitons, which lower a real edge and so take back much of that error, or reverse it. In our two tests, that gap lay 0.3 and 0.4 eV above the measured edge of absorption.", "Coordinates of k are in the reciprocal axes of the conventional cell.", "The remaining notes are on the crystal's structure and ground state.", "In a crystal of molecules, the gap in r²SCAN+rVV10 was typically 35 to 45% narrower than by G₀W₀ in our tests.", "With spin–orbit coupling a gap in r²SCAN+rVV10 is usually too narrow, so it needn't be nearer the real one than the gap without."], "caution": "Some of these results are doubtful; see the notes after them.", "values": {"refractive_index_at_long_wavelengths": 2.02, "electronic_permittivity": 4.07, "refractive_index_at_589_nm": 2.15, "refractive_index_at_589_nm_by_polarisation": {"at 9° from c": 1.75, "along b": 2.27, "nearly perpendicular to the bc plane": 2.38}, "birefringence_at_long_wavelengths": 0.488, "birefringence_at_589_nm": 0.627, "abbe_number": 7.7, "onset_of_direct_absorption_at_1_per_μm_eV": 2.91, "onset_above_band_gap_eV": 0.03, "onset_of_direct_absorption_at_10_per_μm_eV": 2.98, "direct_absorption_at_589_nm_per_μm": 0, "efficiency_of_an_ideal_solar_cell_0.5_μm_thick_by_direct_absorption_percent": 5.0}, "structure": {"cell": {"a": 9.146, "b": 28.242, "c": 7.552, "beta": 126.14}, "sites": [["N", "4a", -0.001, 0.1538, 0.0137], ["N", "4a", 0.2151, 0.1554, 0.6389], ["H", "4a", 0.0646, 0.478, 0.5228], ["H", "4a", 0.0339, 0.029, 0.2777], ["H", "4a", 0.0398, 0.2023, 0.8359], ["H", "4a", 0.1059, 0.0853, 0.048], ["H", "4a", 0.1486, 0.1099, 0.29], ["H", "4a", 0.1435, 0.3968, 0.8668], ["H", "4a", 0.2056, 0.3114, 0.8114], ["H", "4a", 0.2567, 0.2234, 0.577], ["H", "4a", 0.2623, 0.4746, 0.0366], ["H", "4a", 0.3064, 0.2085, 0.3322], ["H", "4a", 0.3529, 0.2149, 0.1382], ["H", "4a", 0.3653, 0.0406, 0.4927], ["H", "4a", 0.3418, 0.1303, 0.0826], ["H", "4a", 0.4284, 0.1319, 0.3636], ["H", "4a", 0.4401, 0.2522, 0.8803], ["H", "4a", 0.5085, 0.2718, 0.5245], ["Pt", "4a", 0.4716, 0.1275, 0.7993], ["C", "4a", 0.0433, 0.0425, 0.6841], ["C", "4a", 0.0718, 0.1988, 0.9996], ["C", "4a", 0.0908, 0.1231, 0.609], ["C", "4a", 0.1204, 0.001, 0.2894], ["C", "4a", 0.1408, 0.118, 0.1428], ["C", "4a", 0.1608, 0.0781, 0.7045], ["C", "4a", 0.157, 0.1986, 0.5547], ["C", "4a", 0.2745, 0.1946, 0.1783], ["C", "4a", 0.3056, 0.0073, 0.4087], ["C", "4a", 0.2875, 0.4037, 0.9647], ["C", "4a", 0.3134, 0.1414, 0.198], ["C", "4a", 0.3283, 0.3533, 0.4337], ["C", "4a", 0.3499, 0.0718, 0.8214], ["C", "4a", 0.3541, 0.447, 0.0579], ["C", "4a", 0.3479, 0.3207, 0.9043], ["C", "4a", 0.4199, 0.0286, 0.9259], ["C", "4a", 0.4047, 0.3666, 0.9904], ["C", "4a", 0.4756, 0.2882, 0.9393], ["S", "4a", 0.1581, 0.3118, 0.2931], ["S", "4a", 0.25, 0.4058, 0.4638]], "relaxed_in": "r²SCAN+rVV10", "starting_structure": "a measured one from the Crystallography Open Database"}, "ground_state": {"method": "r²SCAN+rVV10", "program": "dft", "energy_above_hull_meV_per_atom": 174, "magnetic_order": "none"}, "notes_on_the_results": {"notes": ["Every transition is moved up by 0.77 eV, which makes the least direct gap 2.91 eV, as in HSE06. The band gap in HSE06 is 2.89 eV, and without phonons nothing is absorbed between the two.", "The transition across r²SCAN+rVV10's least direct gap, at a point near k = (0.07, 1, 0.43), is weak: its Kane energy 2|p|²/m is 0.04 eV, as a mean over polarisations. Several states lie at each end, and the Kane energy is summed over those at one end. The first transition at that point whose mean Kane energy is 1 eV or more lies 0.37 eV higher. But absorption is strong just above that gap, so the transition across the least direct gap doesn't describe the edge.", "The polarisations' onsets lie close together: their spread, from where one reaches 1 per μm to where all do, is 0.03 eV.", "Up to 10 eV, the mean ε₂, smoothed by 0.1 eV, has 7 peaks, of which the lowest in energy and the most prominent are 4.4 at 3.2 eV, 5.3 at 4.7 eV, 4.4 at 5.5 eV and 3.3 at 7.2 eV.", "Sunlight (AM1.5G) offers 2.5 mA/cm² above the band gap of 2.89 eV, of which a film 500 nm thick on a mirror, with no reflection at its front, absorbs 2.1. With only the radiative loss of a perfect absorber with that gap, a film's efficiency would be 5.0%.", "Spin–orbit coupling, which is left out, narrows the least direct gap by 0.09 eV, and may move the onsets by as much."]}, "run_times": {"this_property": ["HSE06 single point with band energies (78 atoms, 12 k-points, bands at 7 k-points): 1.9 min on 32 vCPUs (Intel Xeon).", "r²SCAN+rVV10 single point with independent-particle optics (78 atoms, 24 k-points, 12-point k-mesh for the optics, 327 bands, k·p interpolation between the k-points): 2.3 min on 16 vCPUs (Intel Xeon).", "r²SCAN+rVV10 single point with independent-particle optics (78 atoms, 24 k-points, 1 k-point for the optics, 111 empty bands): 2.0 min on 16 vCPUs (Intel Xeon).", "Together these used 2.1 vCPU-hours."]}}